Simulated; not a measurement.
{"formula": "TlGaOS", "space_group": "Pca2_1", "property": "refractive index and optical absorption", "method": {"name": "r²SCAN+rVV10 by independent particles, moved to HSE06's gap, without excitons, local fields, phonons or spin–orbit coupling", "program": "dft", "known_error": "In our tests on 54 crystals with direct gaps over 1.2 eV, it missed the refractive index measured below the gap by 3% on average, while Abbe numbers were about a quarter too high, and absorption near the edge was often only half the measured."}, "notes": ["Local fields would lower the index and the absorption most for light polarised perpendicular to its layers. In our tests on four layered semiconductors, that index less the one within the layers was 0.2 to 0.6 too high, so a large birefringence may be half the real one, and a small one many times too small or of the wrong sign. If p, d or f levels of Tl form a band edge, spin–orbit coupling mixes them, which can brighten a weak or forbidden transition, though not one that parity forbids, and can shrink the spread between polarisations.", "The onsets share the error of HSE06's gap. In our tests on 150 semiconductors to which it gave 1 to 4 eV, HSE06 missed the measured gap by 0.3 eV on average, and was up to about 1 eV too narrow in ionic ones.", "Coordinates of k are in the reciprocal axes of the conventional cell.", "The remaining notes are on the crystal's structure and ground state.", "The gap in r²SCAN+rVV10 is typically 20 to 30% too narrow, by our tests.", "With spin–orbit coupling a gap in r²SCAN+rVV10 is usually too narrow, so it needn't be nearer the real one than the gap without."], "caution": "Some of these results are doubtful; see the notes after them.", "structure": {"cell": {"a": 5.615, "b": 11.299, "c": 5.228}, "sites": [["Tl", "4a", 0.006, 0.1211, 0], ["Ga", "4a", 0.0827, 0.4234, 0.4332], ["O", "4a", 0.1307, 0.4715, 0.0925], ["S", "4a", 0.0005, 0.2374, 0.4951]], "relaxed_in": "r²SCAN+rVV10", "starting_structure": "a calculated one from the Open Quantum Materials Database"}, "values": {"refractive_index_at_long_wavelengths": 2.53, "electronic_permittivity": 6.39, "refractive_index_at_589_nm": 2.78, "refractive_index_at_589_nm_by_polarisation": {"along a": 2.74, "along b": 2.72, "along c": 2.87}, "birefringence_at_long_wavelengths": 0.109, "birefringence_at_589_nm": 0.151, "abbe_number": null, "onset_of_direct_absorption_at_1_per_μm_eV": 2.87, "onset_above_band_gap_eV": 0.89, "onset_of_direct_absorption_at_10_per_μm_eV": 3.07, "direct_absorption_at_589_nm_per_μm": 0, "efficiency_of_an_ideal_solar_cell_0.5_μm_thick_by_direct_absorption_percent": 6.3}, "ground_state": {"method": "r²SCAN+rVV10", "program": "dft", "energy_above_hull_meV_per_atom": 39, "magnetic_order": "none"}, "notes_on_the_results": {"notes": ["Every transition is moved up by 0.35 eV, which makes the least direct gap 2.17 eV, as in HSE06. The band gap in HSE06 is 1.98 eV, and without phonons nothing is absorbed between the two.", "The transition across r²SCAN+rVV10's least direct gap, at a point near k = (0.29, 0.46, 0), is weak: its Kane energy 2|p|²/m is 0.04 eV, as a mean over polarisations (0.13 along a, 0.00 along b and 0.00 along c). The first transition at that point whose mean Kane energy is 1 eV or more lies 1.21 eV higher.", "Direct absorption that is under 1 per μm, but can still matter in a thick piece, begins at the least direct gap of 2.17 eV.", "Some polarisation reaches 1 per μm at 2.85 eV, and at 2.99 eV all of them do, a spread of 0.14 eV. By axis, it is first reached at 2.91 eV along a, 2.99 eV along b and 2.85 eV along c.", "Up to 9 eV, the mean ε₂, smoothed by 0.1 eV, has peaks of 14 at 4.0 eV and 6.5 at 5.9 eV.", "The mean index rises by 0.2554 from 656 to 486 nm, for an Abbe number of 7.0, which doesn't count, since the crystal absorbs at or near those wavelengths.", "Sunlight (AM1.5G) offers 15.0 mA/cm² above the band gap of 1.98 eV, of which a film 500 nm thick on a mirror, with no reflection at its front, absorbs 4.1 by direct transitions. With only the radiative loss of a perfect absorber with that gap, a film's efficiency would be 6.3%.", "Spin–orbit coupling, which is left out, narrows the least direct gap by 0.16 eV, and may move the onsets by as much. The absorption at 589 nm could then be much stronger.", "The remaining notes are on the crystal's structure and ground state.", "The crystal's relaxation began in space group P2_1 with 16 atoms in the primitive cell, and ended within 0.03 Å of the higher symmetry of space group Pca2_1."]}, "run_times": {"this_property": ["HSE06 single point with band energies (16 atoms, 24 k-points, bands at 9 k-points): 55 s on 16 vCPUs (Intel Xeon).", "r²SCAN+rVV10 single point with independent-particle optics, 2 runs (16 atoms, 48 k-points): 87 s (1 k-point for the optics, 27 empty bands) and 17 min (64 empty bands, k·p interpolation between the k-points) on 4 vCPUs (Intel Xeon).", "Together these used 89 vCPU-minutes."]}}